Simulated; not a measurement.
{"formula": "YPdAs", "space_group": "P6_3/mmc", "property": "Bader charges", "method": {"name": "r²SCAN, with Bader's analysis of the density", "program": "our DFT code", "known_error": "In our tests on over 100 crystals, our DFT code's and VASP's mean charges of an element differed by 0.01 e in the median, and by about 0.3 e at most, in perchlorates, where our DFT code's match a calculation with all the electrons."}, "notes": ["A Bader charge is not an oxidation state: in a salt it's usually smaller, and in an alloy it also counts how the atoms share the space.", "Our own script averages the atoms' charges, and gives any maximum of the density on a bond between two like atoms of a non-metal or metalloid to those atoms.", "Electrons between the atoms, as in an electride, count as an atom's unless the density has a maximum there."], "caution": "The crystal's structure or ground state is in some doubt; see the notes after the results.", "structure": {"cell": {"a": 4.295, "c": 7.531}, "sites": [["Y", "2a", 0, 0, 0], ["Pd", "2c", "1/3", "2/3", 0.25], ["As", "2d", "1/3", "2/3", 0.75]], "relaxed_in": "r²SCAN", "starting_structure": "a calculated one from the Alexandria database"}, "values": {"mean_charges_e": {"Y": 1.82, "Pd": -0.8, "As": -1.02}, "mean_basin_volumes_Å3": {"Y": 15.2, "Pd": 21.4, "As": 23.5}}, "ground_state": {"method": "r²SCAN", "program": "our DFT code", "energy_above_hull_meV_per_atom": 21, "magnetic_order": "none"}, "notes_on_the_results": {"notes": ["The remaining notes are on the crystal's structure and ground state.", "Another structure of this formula, one built by analogy with a form of TbPdAs, in space group Pnma, lies 21 meV per atom below the crystal."]}, "run_times": {"this_property": ["Our DFT code, r²SCAN single point with Bader charges (6 atoms, 1,008 k-points): 24 s on 4 vCPUs (Intel Xeon)."]}}